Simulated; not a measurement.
{"formula": "Cu2GeF6", "space_group": "P4_2/mnm", "property": "optical response and colour of a metal", "method": {"name": "r²SCAN", "program": "dft", "known_error": "In our tests on 21 metals, its reflectance near 633 nm missed the measured one by 4 percentage points in the median, but by 19 to 28 in copper, TiN and AuAl₂, and in an earlier test by 38 in VN."}, "notes": ["The spectrum is that of independent particles, without local fields or spin–orbit coupling. The free electrons' damping isn't calculated, but taken as 0.1 eV. The transitions between bands are smeared by 0.1 eV, and their lifetimes, which would smooth peaks and dips, are left out.", "A reflectance is a flat surface's at normal incidence, and the colour is that of its mirror reflection in daylight. They and ε are means over polarisations. The film is free-standing and has that mean ε, and the sunlight is AM1.5G. The sphere is far smaller than the wavelength, and a value for a range is a mean over photon energy.", "r²SCAN puts the filled d bands of Cu too high, so any transitions from them begin too low, in a true metal by some tenths of an eV. Correlation, which makes the electrons of a narrow d band heavier, is left out, so the real plasma energies are probably lower.", "The remaining notes are on the crystal's structure and ground state.", "r²SCAN puts Cu's and Ag's filled d levels too high, so such a compound's gap is typically 1 to 2 eV too narrow, and can close."], "caution": "Some of these results are doubtful; see the notes after them.", "values": {"unscreened_plasma_energy_of_free_electrons_eV": null, "polarisation_of_plasmon_and_onset": "none, as they are those of the mean ε", "lowest_plasmon_eV": null, "interband_onset_eV": 6.63, "reflectance_percent": {"450 nm": 7, "550 nm": 8, "633 nm": 8, "650 nm": 8}, "permittivity_at_633_nm": {"ε1": 2.9, "ε2": 0.91}, "interband_ε2": {"0.5 eV": 0.97, "0.75 eV": 0.93, "1 eV": 0.9, "1.25 eV": 0.89, "1.5 eV": 0.9, "2 eV": 0.92, "3 eV": 0.91, "5 eV": 0.52}, "colour_CIELAB": {"L*": 33, "a*": 0, "b*": 2, "C*": 2}, "sunlight_absorbed_by_an_opaque_piece_percent": 92, "daylight_through_a_10_nm_film_percent": 89, "width_of_hyperbolic_range_eV": 0.0, "absorption_of_a_small_sphere_in_water_um2_per_um3": {"400 to 700 nm": 6.3, "700 to 1350 nm": 3.0}, "mean_interband_ε2_from_800_to_2500_nm": 0.91}, "structure": {"cell": {"a": 4.971, "c": 9.049}, "sites": [["Cu", "4e", 0, 0, 0.3527], ["Ge", "2a", 0, 0, 0], ["F", "4f", 0.2567, 0.2567, 0], ["F", "8j", 0.3194, 0.3194, 0.3558]], "relaxed_in": "r²SCAN", "starting_structure": "a calculated one from the Alexandria database"}, "ground_state": {"method": "r²SCAN", "program": "dft", "energy_above_hull_meV_per_atom": 151, "magnetic_order": "none"}, "notes_on_the_results": {"notes": ["In this method it is a semimetal, whose few free carriers depend on how the Fermi level is smeared. Their plasma energy comes out about 0.4 eV, which is too rough to count as a value, and the plasmon gets none either.", "Up to 8 eV, the mean ε₂ of the transitions between bands has local peaks of 0.99 at 2.8 eV and 0.84 at 3.9 eV. It first reaches 1 at 6.63 eV.", "Between 0.5 and 5 eV, a small sphere of it in water absorbs with its most prominent peak at 3.96 eV, where its cross-section for each volume is 10 μm² per μm³ and ε is 2.2 + 0.89i. The sphere's plasmon needs ε₁ near −3.5 and a small ε₂."]}, "run_times": {"this_property": ["r²SCAN single point with independent-particle optics (18 atoms, 294 k-points, 147-point k-mesh for the optics, 167 bands, k·p interpolation between the k-points): 93 s on 4 vCPUs (AMD EPYC)."]}}